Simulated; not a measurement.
{"material": "amorphous Hf₅₃La₃₈Zr₉ oxide", "nominal_atomic_percent": {"Hf": 18.86, "La": 13.52, "O": 64.41, "Zr": 3.2}, "how_its_cells_were_made": "The learned potential PET-MAD-S 1.6 cooled 6 melts of about 101 atoms (starting temperature 4400 to 4500 K) at 97 to 99 K/ps, with its pressure corrected to DFT's, to 45% of their starting temperature, and then to 300 K in a few ps. VASP, in r²SCAN+rVV10 without spin, then relaxed each glass's atoms and volume at 0 K. Springs kept the hot anions from pairing. So fast a quench leaves more disorder than a real glass has, and the composition may really crystallise or unmix.", "cell": "Number 1 of 6. One cell's values scatter about the glass's.", "atoms_in_the_cell": {"Hf": 19, "La": 14, "O": 65, "Zr": 3}, "structure": {"method": "A learned potential's quench, last relaxed in r²SCAN+rVV10 by our DFT code.", "cubic_cell_side_angstrom": 11.212, "positions_angstrom": {"Hf": [[9.29, 9.87, 6.59], [6.54, 9.98, 0.63], [1.67, 4.4, 6.05], [7.46, 0.53, 9.17], [5.72, 9.44, 6.45], [5.06, 9.69, 3.39], [11.11, 8.53, 8.85], [3.71, 3.24, 3.13], [2.52, 2.36, 9.25], [0.6, 4.77, 2.52], [3.74, 0.63, 1.3], [4.37, 7.36, 0.27], [1.49, 5.31, 9.99], [8.96, 9.86, 2.93], [7.57, 6.86, 6.0], [7.53, 4.13, 7.9], [10.45, 5.72, 7.48], [6.26, 4.22, 4.77], [10.84, 7.37, 4.08]], "La": [[5.41, 3.47, 10.82], [7.31, 1.23, 5.53], [7.64, 1.73, 1.82], [3.37, 10.36, 9.47], [10.86, 1.71, 7.76], [3.28, 6.61, 3.9], [9.59, 3.84, 10.87], [1.81, 9.32, 6.34], [7.32, 7.57, 9.49], [1.8, 9.12, 1.84], [10.84, 0.19, 0.06], [0.69, 1.06, 3.67], [4.4, 6.05, 8.03], [7.19, 6.0, 1.83]], "O": [[6.65, 1.1, 10.89], [7.72, 3.34, 3.61], [0.72, 6.9, 2.26], [8.79, 6.33, 0.08], [5.02, 2.55, 4.98], [2.44, 2.95, 4.78], [6.96, 9.18, 2.74], [6.46, 7.94, 0.49], [5.13, 5.61, 0.68], [6.32, 5.04, 9.21], [6.85, 9.9, 9.83], [1.32, 5.31, 7.9], [1.3, 0.77, 9.22], [6.93, 2.26, 8.22], [9.45, 3.93, 8.53], [6.17, 5.16, 6.54], [9.61, 6.25, 5.45], [3.99, 9.86, 7.25], [9.92, 2.05, 1.01], [10.93, 6.49, 9.51], [7.34, 5.91, 4.26], [4.79, 8.34, 4.93], [8.51, 10.57, 1.06], [10.98, 10.56, 2.4], [2.57, 4.69, 2.4], [0.0, 7.54, 7.01], [8.44, 6.13, 7.72], [4.96, 4.88, 3.47], [5.48, 10.92, 5.01], [7.72, 8.78, 5.59], [2.44, 6.81, 11.04], [9.36, 0.9, 9.43], [6.17, 7.65, 7.33], [5.65, 0.02, 2.04], [2.39, 1.86, 2.31], [1.46, 8.29, 4.27], [7.49, 3.87, 0.7], [1.85, 8.8, 8.71], [3.7, 1.58, 10.68], [9.66, 7.98, 2.41], [10.11, 9.21, 4.78], [4.76, 7.69, 9.57], [9.83, 5.46, 2.87], [9.1, 8.83, 8.36], [10.97, 8.82, 10.95], [4.07, 8.07, 2.26], [10.95, 3.22, 3.58], [3.25, 10.59, 2.97], [0.82, 3.37, 9.89], [4.42, 9.86, 0.28], [8.07, 3.58, 5.99], [3.31, 4.33, 9.57], [1.94, 0.35, 5.6], [1.99, 10.92, 0.5], [8.43, 0.4, 3.72], [9.48, 0.65, 6.25], [0.21, 5.13, 0.52], [11.1, 10.19, 7.49], [7.23, 10.75, 7.25], [10.81, 4.06, 6.24], [3.97, 1.37, 8.0], [3.29, 5.55, 5.99], [0.92, 5.59, 4.46], [4.9, 2.45, 1.78], [2.0, 2.72, 7.22]], "Zr": [[3.43, 1.55, 6.13], [10.49, 7.09, 0.68], [9.44, 4.29, 4.5]]}}, "density": {"method": "The volume that VASP's r²SCAN+rVV10 gave after the learned potential's quench.", "known_error": "It was 4% from the measured density (root mean square) in 45 oxide glasses and dense films.", "g_per_cm3": 7.83}, "thermal_conductivity": {"method": "Calculated by the harmonic theory of Allen and Feldman, in r²SCAN+rVV10 without spin, by our plane-wave PAW DFT code. That relaxed the cell's atoms again at its volume, to 0.003 eV/Å, and found its force constants by perturbation theory, at 500 eV and Γ. They were interpolated to 4×4×4 wavevectors, with the long-ranged forces of the Born charges. A mode's diffusivity sums its couplings to the others by the heat flux, and we gave that sum's delta function a Gaussian's standard deviation of 0.99 meV, which is four spacings of the lower half of the modes. The modes have Bose–Einstein statistics, and the structure is frozen at every temperature. Anharmonicity, the long free paths of sound waves, any electrons' heat and a film's interfaces are left out.", "known_error": "It usually reads low, and it failed its check on films. For about 55 bulk oxide glasses at room temperature, it gave a median 0.8 of the measured value, and 0.65 to 1.1 for eight in ten. About a quarter of those were measured as diffusivities, which we multiplied by our own heat capacities. For 19 oxide and nitride films the median was 0.8 too, but that range was 0.5 to 1.6, and it predicted the changes between one laboratory's films no better than assuming none. In–Zn and In–Ga–Zn oxides read 0.45 to 0.75, and no oxide of Hf or Zr could be checked. Other temperatures are nearly unchecked, and the cold values can be much lower still, as Si₃N₄'s was at 100 K.", "cautions": ["Some of these results are doubtful; see the notes after them."], "at_300_k_w_per_m_k": 0.8, "along_x_y_and_z_at_300_k_w_per_m_k": [0.753, 0.78, 0.868], "by_temperature_w_per_m_k": {"100 K": 0.433, "150 K": 0.575, "200 K": 0.678, "250 K": 0.75, "300 K": 0.8, "400 K": 0.861, "500 K": 0.894, "600 K": 0.913}, "notes_on_the_results": {"cautions": ["In this cell, some interpolated modes away from Γ are imaginary, and are left out."]}}, "dielectric_response": {"method": "Perturbation theory in r²SCAN+rVV10 by our DFT code, on a shifted 2×2×2 mesh, with the ions' part from the harmonic modes at Γ. One soft mode can dominate that part in a cell.", "known_error": "These weren't themselves checked against measurements. In 356 oxide cells both constants were a median 2% above those of a method in VASP, whose static constant erred by about 25% against measured oxides. That one was 1.6 to 1.8 times too high for five of nine films with much La or Zr, and only 0.4 to 0.6 of the four highest measured constants, those of Nb₂O₅, SrTa₂O₆, LaLuO₃ and a bismuth borate.", "electronic_dielectric_constant": 4.31, "static_dielectric_constant": 24.9, "mean_born_charges_e": {"Hf": 4.8, "La": 4.25, "O": -2.54, "Zr": 4.77}}, "run_times": ["r²SCAN+rVV10 relaxation, perturbation theory with a field and Allen–Feldman sums in our DFT code (101 atoms): 875 s on 16 vCPUs (AMD EPYC)."]}